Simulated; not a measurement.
{"formula": "Cs2Np2O7", "space_group": "C2/m", "property": "refractive index and optical absorption", "method": {"name": "r²SCAN by independent particles, moved to HSE06's gap, without excitons, local fields, phonons or spin–orbit coupling", "program": "dft", "known_error": "We have no test on magnets, and in our tests on 54 other crystals with direct gaps over 1.2 eV, it missed the refractive index measured below the gap by 3% on average."}, "notes": ["Spin–orbit coupling, which is left out, splits a partly filled f shell, and may change the gap and this spectrum markedly.", "The onsets share the error of HSE06's gap. We have no test on such magnets, and in our tests on four magnetic dioxides of actinides HSE06 missed the measured gap by 0.3 eV on average.", "Coordinates of k are in the reciprocal axes of the conventional cell.", "The remaining notes are on the crystal's structure and ground state.", "A partly filled 5f shell has several states in r²SCAN, and a calculation can end in one that is up to 0.1 eV per atom above the lowest, with another gap and another ranking of the magnetic orders.", "The ground state's moments on neptunium are the spins alone, without the orbital moments that spin–orbit coupling brings. The real moments on neptunium, and their order, may be quite different, or they may vanish.", "r²SCAN puts the filled 5f levels of neptunium too high and the empty ones too low, so the real gap may be much wider than r²SCAN's, as it was by 1.5 to 2 eV in our tests of three dioxides.", "With spin–orbit coupling a gap in r²SCAN is usually too narrow, so it needn't be nearer the real one than the gap without.", "r²SCAN can choose the wrong magnetic order, or give one to a crystal that really has none."], "caution": "Some of these results are doubtful; see the notes after them.", "values": {"refractive_index_at_long_wavelengths": 1.9, "electronic_permittivity": 3.62, "refractive_index_at_589_nm": 1.95, "refractive_index_at_589_nm_by_polarisation": {"along b": 1.87, "perpendicular to the ab plane": 1.97, "along a": 2.02}, "birefringence_at_long_wavelengths": 0.125, "birefringence_at_589_nm": 0.145, "abbe_number": 23, "onset_of_direct_absorption_at_1_per_μm_eV": 3.49, "onset_above_band_gap_eV": 0.33, "onset_of_direct_absorption_at_10_per_μm_eV": 4.14, "direct_absorption_at_589_nm_per_μm": 0, "efficiency_of_an_ideal_solar_cell_0.5_μm_thick_by_direct_absorption_percent": 1.1}, "structure": {"cell": {"a": 14.313, "b": 4.373, "c": 7.454, "beta": 113.56}, "sites": [["Cs", "4i", 0.4006, 0, 0.5974], ["Np", "4i", 0.1489, 0, 0.9913], ["O", "2a", 0, 0, 0], ["O", "4i", 0.0927, 0, 0.724], ["O", "4i", 0.2033, 0, 0.2584], ["O", "4i", 0.3106, 0, 0.0031]], "relaxed_in": "r²SCAN", "starting_structure": "a guess, made by putting other elements into another crystal's structure, and relaxing or resizing it with learned potentials"}, "ground_state": {"method": "r²SCAN", "program": "dft", "energy_above_hull_meV_per_atom": 0, "magnetic_order": "antiferromagnetic"}, "notes_on_the_results": {"notes": ["Every transition is moved up by 1.97 eV, which makes the least direct gap 3.17 eV, as in HSE06. That is also its band gap, to within 0.02 eV.", "The transition across r²SCAN's least direct gap, at a point near k = (0, 0.09, 0.44), is forbidden or nearly so: its Kane energy 2|p|²/m is under 0.01 eV. No transition at that point up to 3.0 eV higher has a mean Kane energy of 1 eV.", "Direct absorption that is under 1 per μm, but can still matter in a thick piece, begins at the least direct gap of 3.17 eV.", "Some polarisation reaches 1 per μm at 3.48 eV, and at 4.80 eV all of them do, a spread of 1.32 eV. The first polarisation lies along b and the last perpendicular to the ab plane, 90° apart. In between, the strongest absorption falls back to 0.55 per μm, at 4.00 eV.", "Up to 10 eV, the mean ε₂, smoothed by 0.1 eV, has peaks of 2.2 at 4.6 eV, 2.7 at 6.0 eV and 3.0 at 8.7 eV.", "Sunlight (AM1.5G) offers 1.2 mA/cm² above the band gap of 3.16 eV, of which a film 500 nm thick on a mirror, with no reflection at its front, absorbs 0.4. With only the radiative loss of a perfect absorber with that gap, a film's efficiency would be 1.1%. That is as uncertain as the absorption near the edge.", "The shift exceeds the gap that it corrects, so the strength of the absorption near the edge is uncertain. Where that absorption is strong, the index is uncertain too, even at long wavelengths. In a magnet one shift for all transitions is crude, and those within an ion's own shell, which colour many such crystals, are missing. With Np, spin–orbit coupling could lower the edge by anything from almost nothing to about 1.2 eV, and no value from this spectrum is corrected for that. If p, d or f levels of Np form a band edge, spin–orbit coupling mixes them, which can brighten a weak or forbidden transition, though not one that parity forbids, and can shrink the spread between polarisations. r²SCAN misplaces the f levels of Np, so the transitions from or to them are unreliable."]}, "run_times": {"this_property": ["HSE06 single point with band energies, 2 runs (11 atoms, 36 k-points, bands at 5 k-points, spin-polarised): 2.0 to 2.6 min each on 16 vCPUs.", "PBEsol+U single point, 2 runs (11 atoms, 16 k-points, spin-polarised): 9 to 17 s each on 4 vCPUs.", "PBEsol+U search for the lowest filling of the orbitals (11 atoms, 16 k-points, spin-polarised, light settings): 15 s on 4 vCPUs (AMD EPYC).", "r²SCAN single point with independent-particle optics, 2 runs (11 atoms, 200 k-points, spin-polarised): 32 s (1 k-point for the optics, 40 empty bands) and 15 min (66 empty bands, k·p interpolation between the k-points) on 16 vCPUs.", "Together these used 5.5 vCPU-hours."]}}